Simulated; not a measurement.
{"formula": "Sr2GeO4", "space_group": "P2_1/c", "property": "barrier to an ion's migration", "of": {"ion": "Sr", "charge": 2, "mechanism": "vacancy", "path": "the easiest that leads in all three directions"}, "method": {"name": "r²SCAN in a supercell, on paths from nudged elastic bands in the learned potential PET-MAD", "program": "The DFT code, with UPET 0.3.1 and ASE 3.30 for the paths", "known_error": "For doubly charged ions in crystals without moments we have compared only four barriers with measurements, which plain r²SCAN missed by 0.1 to 0.3 eV, three of them too low."}, "notes": ["The barrier is the least energy, above the lowest form of one isolated vacancy, at which the hops that were found join into one network in three directions. The energy to make the vacancy, its binding to other defects, and zero-point motion are left out.", "The supercell has 56 atoms and repeats every 9.3 Å, with the crystal's lattice held. The vacancy is made by removing Sr²⁺, against a uniform background charge, so no polaron goes with it.", "The potential's own figures and the size corrections come from structures that the learned potential PET-MAD relaxed and DFT didn't. The potential was trained on r²SCAN, and has no notion of charge.", "Each energy has its own size correction, for the strain between the defect and its periodic copies, which the potential finds in a cell of 224 atoms. By a sum over point charges, the charge's interaction with its copies makes the barrier too high by about 1.2 eV divided by the static permittivity, which wasn't calculated.", "The limiting hop is that of DFT's path, and needn't be the one that sets the potential's own barrier.", "An element's sites are numbered in the order in which the structure lists them.", "The search follows a limited number of forms and hops, and can miss a lower path.", "Fixed settings of the search for hops, unless a run says otherwise: BFGS relaxes the defect's forms to 0.015 eV/Å or for 150 steps, whichever comes first. Each hop is first relaxed halfway along, in up to 5 of the roomiest ways past the atoms in between. Only hops that may bear on a barrier, and a few more, get a band, by one of those ways. Another way gets one only if its middle lies below that band's top, so a lower way can be missed. A band starts with 5 to 9 images between its ends, and has springs of 1 eV/Å² and the improved tangent. FIRE moves it to 0.3 eV/Å or for 25 steps, and then, with its top image climbing and looser limits for the others, to 0.04 eV/Å or for 80 steps. A band that passes a resting place is split there. A top image that hasn't settled is then moved on its own, by BFGS. A hop is given up if its ends relax to other places, if over 0.12 eV/Å is left on its top image, or if an atom jumps over 2.2 Å between images. In a larger cell BFGS relaxes each form and saddle to 0.01 eV/Å or for 110 steps, with a saddle kept from moving along its band. Any band still running 120 minutes into the search is stopped, and so is any relaxation at 180 minutes.", "Fixed settings of DFT's correction of a hop: it takes up to 10 quasi-Newton steps, which start from the potential's force constants and move no atom over 0.2 Å. They end once the next is predicted to change the energy by under 0.02 eV, or 0.06 after the last that is allowed, and that change is added. A saddle whose first forces reach 0.15 eV/Å (rms) is also tested by a step off it, if any step is left.", "The remaining notes are on the crystal's structure and ground state.", "The gap in r²SCAN is typically 20 to 30% too narrow, by our tests."], "values": {"barrier_in_all_three_directions_eV": 1.8, "hops_calculated_in_DFT": [{"between": "Sr2 and Sr1", "length_Å": 3.69, "saddle_above_the_lowest_form_eV": 1.48}, {"between": "Sr2 and Sr1", "length_Å": 3.77, "saddle_above_the_lowest_form_eV": 1.76}, {"between": "Sr2 and Sr1", "length_Å": 3.97, "saddle_above_the_lowest_form_eV": 1.76}, {"between": "Sr2 and Sr1", "length_Å": 3.75, "saddle_above_the_lowest_form_eV": 1.8}], "neighbours_of_the_moving_ion": {"at_the_limiting_saddle": "4 O at 2.27 to 2.52 Å and 1 Ge at 2.83 Å", "nearest_other_atom_there": "O at 2.94 Å", "nearest_O_there_had_they_not_moved": "1.90 to 2.64 Å", "nearest_O_when_it_is_on_its_lattice_site": "8 at 2.53 to 2.79 Å"}, "size_correction_in_the_barrier_eV": 0.0, "by_the_learned_potential_alone": {"barrier_in_all_three_directions_eV": 1.73, "energies_along_the_limiting_hop_without_size_correction_eV": [0.0, 0.28, 0.87, 1.47, 1.69, 1.49, 1.19, 0.87, 0.68], "limiting_hop_bows_by_Å": 0.3}}, "structure": {"cell": {"a": 5.843, "b": 7.218, "c": 11.095, "beta": 116.92}, "sites": [["Sr", "4e", 0.0193, 0.0028, 0.3002], ["Sr", "4e", 0.2994, 0.6535, 0.571], ["Ge", "4e", 0.347, 0.217, 0.5821], ["O", "4e", 0.1437, 0.1693, 0.1379], ["O", "4e", 0.2653, 0.1709, 0.9253], ["O", "4e", 0.2754, 0.5176, 0.061], ["O", "4e", 0.3268, 0.7472, 0.3081]], "relaxed_in": "r²SCAN", "starting_structure": "a calculated one from the Materials Project"}, "ground_state": {"method": "r²SCAN", "program": "dft", "energy_above_hull_meV_per_atom": 0, "magnetic_order": "none"}, "notes_on_the_results": {"notes": ["As the potential relaxes it, without DFT, the vacancy is lowest at Sr2. It is 0.72 eV higher at Sr1.", "On the potential's vacancy and saddle, r²SCAN found forces of 0.20 eV/Å (rms). Relaxing them in r²SCAN moved atoms by up to 0.08 Å. That took 2 steps for the vacancy and 2 steps for the saddle.", "Of 15 candidate hops, the potential has a finished band for 7. With no correction for the cell's size, it has the limiting hop's top at 1.69 eV. The lowest hops that this calculation left to the potential are one from Sr2 to Sr2, of 3.83 Å, with its top at 1.87 eV; one from Sr2 to Sr1, of 4.35 Å, at 2.01 eV; one from Sr2 to Sr1, of 3.83 Å, at 2.33 eV. Those with no finished band include one from Sr2 to Sr2, of 4.03 Å, whose roughly relaxed middle lies at 2.69 eV.", "The easiest path, which crosses the crystal along c, takes 1.76 eV, by a calculation that rests partly on structures which only the potential relaxed.", "In the supercell the potential has 1.84 eV for the saddle that limits its own easiest path, and on the same structures, with no atom moved, a second potential, PET-OMat, has 1.78 eV."]}, "run_times": {"this_property": ["The learned potential PET-MAD, relaxations and nudged elastic bands for a vacancy's hops, then single points of the smaller cell in PET-OMat (55 atoms, at least 7 paths, minima and saddles relaxed again with 223 atoms): 3.3 min on 16 vCPUs (Intel Xeon).", "The learned potential PET-MAD, finite-difference Hessian to precondition DFT's steps, 5 runs (55 atoms): 34 to 50 s each on 4 vCPUs (AMD EPYC), summing to 3.4 min.", "r²SCAN single point, 15 runs (55 atoms, 1 k-point, charged cell): 15 to 20 s each on 4 vCPUs (AMD EPYC), summing to 4.1 min.", "Together these used 83 vCPU-minutes."]}}